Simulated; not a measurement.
{"formula": "AgGaMo2O8", "space_group": "P-3m1", "property": "electronic permittivity and Born charges", "method": {"name": "HSE06 perturbation theory, with the ions held, on the structure from r²SCAN", "program": "dft", "known_error": "In our tests of HSE06 on 19 crystals without moments, the electronic permittivity was typically 2% from the measured one, and at worst 35% too low."}, "notes": ["The indices and the reflectance, at normal incidence, hold well below the gap and above the vibrations, and the polarisability is by Clausius and Mossotti's relation. A single permittivity is a mean over directions, and the single index and the reflectance follow from the mean electronic permittivity. The principal indices are listed lowest first, and the birefringence is their spread.", "Tensors have x along a and y in the plane of a and b, and a Born tensor is that of the atom at its site's listed position, with a row for each direction of the field. An element's sites are numbered in the structure's order.", "The remaining notes are on the crystal's structure and ground state.", "r²SCAN puts Cu's and Ag's filled d levels too high, so such a compound's gap is typically 0.8 to 1.5 eV too narrow, and can close."], "caution": "Some of these results are doubtful; see the notes after them.", "values": {"electronic_permittivity": 3.44, "refractive_index": 1.85, "principal_refractive_indices": [1.782, 1.89, 1.89], "birefringence": 0.107, "reflectance_below_the_gap": 0.09, "electronic_polarisability_Å3_per_formula_unit": 18.8, "electronic_permittivity_tensor": [[3.57, 0, 0], [0, 3.57, 0], [0, 0, 3.18]], "born_charges_e": [{"site": "Ag", "mean": 1.43, "tensor": [[1.52, 0, 0], [0, 1.52, 0], [0, 0, 1.27]]}, {"site": "Ga", "mean": 4.8, "tensor": [[4.93, 0, 0], [0, 4.93, 0], [0, 0, 4.54]]}, {"site": "Mo", "mean": 4.23, "tensor": [[4.61, 0, 0], [0, 4.61, 0], [0, 0, 3.49]]}, {"site": "O1", "mean": -1.21, "tensor": [[-0.71, 0, 0], [0, -0.71, 0], [0, 0, -2.21]]}, {"site": "O2", "mean": -2.05, "tensor": [[-3.1, 1.25, 0.83], [1.25, -1.65, -0.48], [0.74, -0.43, -1.4]]}]}, "structure": {"cell": {"a": 5.637, "c": 6.365}, "sites": [["Ag", "1a", 0, 0, 0], ["Ga", "1b", 0, 0, 0.5], ["Mo", "2d", "1/3", "2/3", 0.2273], ["O", "2d", "1/3", "2/3", 0.9581], ["O", "6i", 0.1598, 0.8402, 0.3153]], "relaxed_in": "r²SCAN", "starting_structure": "a calculated one from the Alexandria database"}, "ground_state": {"method": "r²SCAN", "program": "dft", "energy_above_hull_meV_per_atom": 26, "magnetic_order": "none"}, "notes_on_the_results": {"notes": ["The structure's stability wasn't tested in HSE06. In r²SCAN a vibration at Γ is imaginary, at 57i cm⁻¹."]}, "run_times": {"this_property": ["HSE06 single point (12 atoms, 18 k-points): 10 s on 16 vCPUs (Intel Xeon).", "HSE06 DFPT permittivity and Born charges with their ground state (12 atoms, 18 k-points, further k-points of its own for the field's response): 54 s on 16 vCPUs (Intel Xeon).", "Together these used 17 vCPU-minutes."]}}